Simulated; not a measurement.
{"formula": "Hf3Pd4In2", "space_group": "P-3m1", "property": "orbital make-up of the electronic states", "method": {"name": "r²SCAN, with Löwdin's projections of the states", "program": "our DFT code", "known_error": "In our tests on 61 crystals, our DFT code and VASP agreed within 0.05 eV on a centre and 1 point on a share nine times in ten, but another choice of orbitals often changes a share by 10 to 60% of itself, and typically moves a centre by 0.1 eV, or by 0.3 for an early metal's d and 0.7 for a metal's p."}, "notes": ["Our DFT code projects the states on free atoms' orbitals, made orthogonal by Löwdin's method, and our own script averages over energy, so counts and shares are approximate.", "A shell's centre is the mean energy of the middle 80% of its filled states, over all its element's atoms, and its marks are the means around their 10% and 90% points. Its count includes its share of the bonds, so a formally empty shell has one too.", "Energies are from the Fermi level, and states are counted down to −12 eV, or −17 for Hf 5d, In 5s and In 5p. A shell may have gaps between its marks, so its centre is a mean and needn't be a level. Weight in a distant band can pull a mark far out, and the centre too.", "Densities of states are of both spins, and are converged to about 5%, except beside narrow peaks and in dips. Those at the Fermi level are averaged over about 0.1 eV, so beside a steep edge they take in its tail.", "The rest of the states lies in shells that aren't named, such as most elements' outer s, or in no orbital, as between the atoms. Most metals' empty p shells aren't projected on, so their neighbours' counts and shares take in part of that weight.", "These states are calculated without spin–orbit coupling, which would split Hf 5d and In 5p."], "structure": {"cell": {"a": 4.637, "c": 8.714}, "sites": [["Hf", "1a", 0, 0, 0], ["Hf", "2d", "1/3", "2/3", 0.4163], ["Pd", "2c", 0, 0, 0.3395], ["Pd", "2d", "1/3", "2/3", 0.0875], ["In", "2d", "1/3", "2/3", 0.7736]], "relaxed_in": "r²SCAN", "starting_structure": "a calculated one from the Alexandria database"}, "values": {"filled_shells": {"Hf 5d": {"electrons_per_atom": 2.9, "centre_eV": -2.59, "lower_mark_eV": -5.5, "upper_mark_eV": -0.4}, "Pd 4d": {"electrons_per_atom": 9.2, "centre_eV": -3.71, "lower_mark_eV": -4.9, "upper_mark_eV": -2.2}, "In 5s": {"electrons_per_atom": 1.1, "centre_eV": -6.54, "lower_mark_eV": -8.2, "upper_mark_eV": -2.2}, "In 5p": {"electrons_per_atom": 2.5, "centre_eV": -3.08, "lower_mark_eV": -5.7, "upper_mark_eV": -0.6}}, "states_at_the_fermi_level_per_eV_per_atom": 0.41, "mean_states_per_eV_per_atom_in_ranges_from_the_fermi_level": {"−1.5 to 0 eV": 0.59, "−0.3 to 0 eV": 0.58, "0 to 0.3 eV": 0.43, "0 to 1.5 eV": 0.5}, "shares_at_the_fermi_level_percent": {"Hf 5d": 53, "Pd 4d": 21, "In 5p": 15, "In 5s": 1, "the rest": 10}, "states_at_the_fermi_level_per_eV_per_atom_of_its_element": {"Hf 5d": 0.66, "Pd 4d": 0.2, "In 5s": 0.017, "In 5p": 0.27}}, "ground_state": {"method": "r²SCAN", "program": "our DFT code", "energy_above_hull_meV_per_atom": 82, "magnetic_order": "none"}, "notes_on_the_results": {"notes": ["Within 1.5 eV of the Fermi level the density of states, per eV and atom and averaged over about 0.1 eV, is highest (0.89) at −1.05 eV. It stays above half of that from −1.43 to −0.48 eV. Within 1.5 eV of the Fermi level it is lowest (0.25) at +1.15 eV."]}, "run_times": {"this_property": ["Our DFT code, r²SCAN single point with density of states (9 atoms, 324 k-points, 2,048-point k-mesh for the density of states): 40 s on 16 vCPUs (Intel Xeon)."]}}